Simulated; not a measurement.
{"formula": "Ag3Co(CN)6", "space_group": "P-31m", "property": "large polarons", "method": {"name": "r²SCAN, by Fröhlich's model and Feynman's solution of it, from the band masses, the Born charges and the vibrations at Γ", "program": "dft", "known_error": "In our tests on six simple semiconductors and halides, the electrons' coupling lay within 20% of the value that follows from measurements in five (listed by Devreese, arXiv:cond-mat/0004497) and was half of it in CuCl (whose measured phonon we took from memory), and holes, edges of d or f bands and compounds of Pb, Bi or Po weren't tested."}, "notes": ["Masses are in electron masses, at the polar phonons' energy from each band edge, and α is the Fröhlich coupling. The model leaves out short-range forces, which can trap a carrier whatever its α.", "The remaining notes are on the crystal's structure and ground state.", "The gap in r²SCAN is typically 20 to 30% too narrow, by our tests."], "caution": "Some of these results are doubtful; see the notes after them.", "structure": {"cell": {"a": 6.658, "c": 7.411}, "sites": [["Ag", "3f", 0.5, 0, 0], ["Co", "1b", 0, 0, 0.5], ["C", "6k", 0.2218, 0, 0.3462], ["N", "6k", 0.3455, 0, 0.2366]], "relaxed_in": "r²SCAN", "starting_structure": "a calculated one from the Materials Project"}, "values": {"electron_frohlich_coupling": null, "electron_polaron_binding_meV": null, "electron_polaron_mass_m_e": null, "hole_frohlich_coupling": null, "hole_polaron_binding_meV": null, "hole_polaron_mass_m_e": null, "mean_longitudinal_polar_phonon_meV": null}, "ground_state": {"method": "r²SCAN", "program": "dft", "energy_above_hull_meV_per_atom": 370, "magnetic_order": "none"}, "notes_on_the_results": {"notes": ["A polar vibration is so soft that the coupling depends on small errors in the forces. The lowest polar one lies at 42 cm⁻¹, and its kinetic energy is 94% Ag. Adding (2.5 meV)² to the square of each vibration's energy changes the coupling by more than our limit of 8%.", "ε∞ is 3.25 and ε₀ is 4.17, and 1/ε∞ − 1/ε₀, as a mean over directions, is 0.0684. The longitudinal polar modes that screen most lie between 6 and 63 meV. One mean stands for them only roughly. Of all this, only ε∞ counts as a value.", "Electrons, at L: the conductivity mass is 1.2, and α uses ⟨√m⟩² = 1.9. Summed over the polar modes, α is 3.13, and with a mean phonon of 16 meV the length √(ħ/2mω) is 11.3 Å. The polaron is bound by 52.4 meV, and its mass is 2.8. With the band's anisotropy, the coupling is taken to add to the polaron's mass as α = 3.76 would in a round band. By direction and band, the masses run from about 0.68 to 28 or more, so one mass stands for them only roughly. None of these numbers for the electrons counts as a value, since they rest on that soft vibration.", "Holes, at A: the conductivity mass is 1.8, and α uses ⟨√m⟩² = 1.7, over 2 bands. Summed over the polar modes, α is 2.83, and with a mean phonon of 16 meV the length √(ħ/2mω) is 11.8 Å. The polaron is bound by 47.4 meV, and its mass is 3.5. The bands' mixing, which is left out, would make the polaron heavier. By direction and band, the masses run from about 0.60 to 4.7 or more, so one mass stands for them only roughly. None of these numbers for the holes counts as a value, since they rest on that soft vibration.", "The remaining notes are on the crystal's structure and ground state.", "The crystal's relaxation moved far from the starting structure."]}, "run_times": {"this_property": ["r²SCAN DFPT Γ-point phonons, permittivity and Born charges with their ground state (16 atoms, 48 k-points, further k-points of its own for the field's response): 17 s on 16 vCPUs (AMD EPYC).", "r²SCAN single point with band energies, 2 runs (16 atoms, 48 k-points): 12 s (bands at 98 k-points) and 13 s (bands at 56 k-points) on 16 vCPUs (Intel Xeon).", "Together these used 11 vCPU-minutes."]}}